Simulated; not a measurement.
{"formula": "Nb5Si2Sb", "space_group": "I4/mcm", "property": "plasma frequency and Fermi velocity", "method": {"name": "r²SCAN", "program": "The DFT code and BoltzTraP2 26.3.1", "known_error": "In our tests on 28 metals, its plasma frequencies missed the measured ones by 13% in the median and were mostly too high, most of all in the magnets Fe and FeSn, at 1.7 and 2.6 times the measured."}, "notes": ["BoltzTraP2 interpolated the bands from 1221 irreducible k-points. The sums over the Fermi surface are at 300 K, without spin–orbit coupling. The plasma frequency is Drude's, unscreened. All electrons are taken to have one mean free path λ, which isn't calculated. Correlations that make electrons heavier are left out."], "values": {"plasma_frequency_eV": 4.06, "rms_fermi_velocity_1e5_m_per_s": 4.77, "resistivity_times_mean_free_path_1e-16_ohm_m2": 14.9, "lowest_plasma_frequency_eV": 3.93, "highest_plasma_frequency_eV": 4.33, "resistivity_times_mean_free_path_along_best_axis_1e-16_ohm_m2": 13.5, "resistivity_times_mean_free_path_along_worst_axis_1e-16_ohm_m2": 15.7}, "structure": {"cell": {"a": 6.731, "c": 12.103}, "sites": [["Nb", "4c", 0, 0, 0], ["Nb", "16l", 0.1625, 0.6625, 0.1423], ["Si", "8h", 0.3696, 0.8696, 0], ["Sb", "4a", 0, 0, 0.25]], "relaxed_in": "r²SCAN", "starting_structure": "a calculated one from the Alexandria database"}, "ground_state": {"method": "r²SCAN", "program": "dft", "energy_above_hull_meV_per_atom": 16, "magnetic_order": "none"}, "notes_on_the_results": {"notes": ["The plasma frequency is 3.93 eV in the ab plane and 4.33 along c, with a root mean square of 4.06. On their own k-mesh, these sums have 0.48 states per eV and atom at the Fermi level.", "The resistivity times λ is 15.7 × 10⁻¹⁶ Ω m² in the ab plane and 13.5 along c, with a harmonic mean of 14.9."]}, "run_times": {"this_property": ["r²SCAN single point with band energies, 10 runs (16 atoms, 200 k-points): from 9 s (bands at 30 k-points) to 37 s (bands at 320 k-points) on 16 vCPUs (AMD EPYC), summing to 4.5 min.", "BoltzTraP2, band interpolation and Boltzmann transport, 5 runs (16 atoms, 9 bands): from 4 s (30 irreducible k-points) to 17 s (1,221 irreducible k-points) on 4 vCPUs (AMD EPYC), summing to 37 s.", "Together these used 74 vCPU-minutes."]}}